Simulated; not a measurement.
{"formula": "Ca2HfSnN4", "space_group": "P2/m", "property": "Bader charges", "method": {"name": "r²SCAN, with Bader's analysis of the density", "program": "our DFT code", "known_error": "In our tests on over 100 crystals, our DFT code's and VASP's mean charges of an element differed by 0.01 e in the median, and by about 0.3 e at most, in perchlorates, where our DFT code's match a calculation with all the electrons."}, "notes": ["Sites are numbered by element in the order of the structure's list, and are given only where an element's atoms differ by 0.05 e or more.", "A Bader charge is not an oxidation state: in a salt it's usually smaller, and in an alloy it also counts how the atoms share the space.", "Our own script averages the atoms' charges, and gives any maximum of the density on a bond between two like atoms of a non-metal or metalloid to those atoms.", "The values leave out spin–orbit coupling.", "The remaining notes are on the crystal's structure and ground state.", "The gap in r²SCAN is typically 20 to 30% too narrow, by our tests."], "values": {"mean_charges_e": {"Ca": 1.45, "Hf": 2.42, "Sn": 2.02, "N": -1.83}, "charges_of_unlike_sites_e": {"N1": -1.87, "N2": -1.8}, "mean_basin_volumes_Å3": {"Ca": 11.4, "Hf": 10.7, "Sn": 12.1, "N": 14.8}}, "structure": {"cell": {"a": 5.728, "b": 3.281, "c": 5.915, "beta": 109.63}, "sites": [["Ca", "1a", 0, 0, 0], ["Ca", "1e", 0.5, 0.5, 0], ["Hf", "1f", 0, 0.5, 0.5], ["Sn", "1g", 0.5, 0, 0.5], ["N", "2m", 0.2302, 0, 0.719], ["N", "2n", 0.2607, 0.5, 0.2854]], "relaxed_in": "r²SCAN", "starting_structure": "a calculated one from the Alexandria database"}, "ground_state": {"method": "r²SCAN", "program": "our DFT code", "energy_above_hull_meV_per_atom": 46, "magnetic_order": "none"}, "run_times": {"this_property": ["Our DFT code, r²SCAN single point with Bader charges (8 atoms, 384 k-points): 18 s on 4 vCPUs (AMD EPYC)."]}}